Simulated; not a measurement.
{"formula": "CsTl2InCl6", "space_group": "R-3", "property": "electric field gradients and quadrupole couplings", "method": {"name": "r²SCAN+rVV10", "program": "dft", "known_error": "In our tests on 74 crystals, 83 quadrupole couplings of various elements lay typically 10% from the measured ones, and within 25% four times in five, though small ones can be far off."}, "notes": ["The gradients are for atoms at rest. Vzz is the tensor's principal value of largest size. A coupling is the size of eQVzz/h, for the isotope's tabulated quadrupole moment Q (Stone, IAEA, INDC(NDS)-0833, 2021).", "Spin–orbit coupling is left out, which can move the gradients at and beside Tl and In. In our tests it moved some heavy elements' by next to nothing, and Bi's in Bi₂Se₃ by over half.", "We haven't compared a gradient at Tl with measurement, so the known error doesn't cover it.", "The remaining notes are on the crystal's structure and ground state.", "Without spin–orbit coupling, the gap in r²SCAN+rVV10 of a halide of Tl or Pb is typically about 10% too narrow."], "caution": "The crystal's structure or ground state is in some doubt; see the notes after the results.", "structure": {"cell": {"a": 8.24, "c": 16.93}, "sites": [["Cs", "3a", 0, 0, 0], ["Tl", "6c", 0, 0, 0.2698], ["In", "3b", 0, 0, 0.5], ["Cl", "18f", 0.0161, 0.2562, 0.5872]], "relaxed_in": "r²SCAN+rVV10", "starting_structure": "a calculated one from the Alexandria database"}, "values": {"sites": {"Cs": {"Vzz_1e21_V_per_m2": 8.18, "asymmetry": 0.0, "isotope": "133Cs", "quadrupole_coupling_size_MHz": 0.678, "highest_NQR_line_MHz": 0.145}, "Tl": {"Vzz_1e21_V_per_m2": -0.39, "asymmetry": 0.0}, "In": {"Vzz_1e21_V_per_m2": -0.35, "asymmetry": 0.0, "isotope": "115In", "quadrupole_coupling_size_MHz": 6.44, "highest_NQR_line_MHz": 1.07}, "Cl": {"Vzz_1e21_V_per_m2": 10.1, "asymmetry": 0.32, "Vzz_axis": "towards a neighbouring In", "isotope": "35Cl", "quadrupole_coupling_size_MHz": 19.9, "highest_NQR_line_MHz": 10.1}}}, "ground_state": {"method": "r²SCAN+rVV10", "program": "dft", "energy_above_hull_meV_per_atom": 60, "magnetic_order": "none"}, "notes_on_the_results": {"notes": ["By Löwdin's projections, Cl's p orbital along the axis of Vzz holds 1.69 electrons, and the two across it 1.87 each on average. These counts move charge from anions to cations, so they compare only between sites with like neighbours, and to about 0.03 electron. In our tests an imbalance of under 0.2 electron followed the gradient poorly.", "The remaining notes are on the crystal's structure and ground state.", "The crystal's relaxation moved far from the starting structure.", "The crystal's relaxation began in space group R3 with 10 atoms in the primitive cell, and ended within 0.03 Å of the higher symmetry of space group R-3."]}, "run_times": {"this_property": ["r²SCAN+rVV10 single point with electric field gradients (10 atoms, 5×5×5 k-mesh): 47 s on 4 vCPUs (Intel Xeon).", "r²SCAN+rVV10 single point (10 atoms, 5×5×5 k-mesh): 40 s on 4 vCPUs (Intel Xeon).", "Together these used 5.8 vCPU-minutes."]}}